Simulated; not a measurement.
{"formula": "C14H26MgO20S2", "space_group": "P-1", "property": "orbital make-up of the electronic states", "method": {"name": "r²SCAN+rVV10, with Löwdin's projections of the states", "program": "our DFT code", "known_error": "In our tests on 61 crystals, our DFT code and VASP agreed within 0.05 eV on a centre and 1 point on a share nine times in ten, but another choice of orbitals often changes a share by 10 to 60% of itself, and typically moves a centre by 0.1 eV, or by 0.3 for an early metal's d and 0.7 for a metal's p."}, "notes": ["Our DFT code projects the states on free atoms' orbitals, made orthogonal by Löwdin's method, and our own script averages over energy, so counts and shares are approximate.", "A shell's centre is the mean energy of the middle 80% of its filled states, over all its element's atoms, and its marks are the means around their 10% and 90% points. Its count includes its share of the bonds, so a formally empty shell has one too.", "Energies are from the valence-band top, and states are counted down to −12 eV. A shell may have gaps between its marks, so its centre is a mean and needn't be a level. Weight in a distant band can pull a mark far out, and the centre too.", "The shares of the highest filled and the lowest empty state are means over any states that are degenerate with them. Those within 0.3 eV can differ, since a flatter band nearby can outweigh that state.", "The rest of the states lies in shells that aren't named, such as most elements' outer s, or in no orbital, as between the atoms. Most metals' empty p shells aren't projected on, so their neighbours' counts and shares take in part of that weight.", "The remaining notes are on the crystal's structure and ground state.", "In a crystal of molecules, the gap in r²SCAN+rVV10 was typically 35 to 45% narrower than by G₀W₀ in our tests."], "caution": "Some of these results are doubtful; see the notes after them.", "values": {"filled_shells": {"H 1s": {"electrons_per_atom": 0.4, "centre_eV": -7.08, "lower_mark_eV": -9.9, "upper_mark_eV": -3.9}, "C 2p": {"electrons_per_atom": 2.7, "centre_eV": -5.18, "lower_mark_eV": -10.2, "upper_mark_eV": -1.0}, "O 2p": {"electrons_per_atom": 4.9, "centre_eV": -4.22, "lower_mark_eV": -8.2, "upper_mark_eV": -1.7}, "S 3p": {"electrons_per_atom": 1.5, "centre_eV": -7.22, "lower_mark_eV": -10.6, "upper_mark_eV": -4.6}}, "shares_within_0.3_eV_of_the_valence_band_top_percent": {"C 2p": 65, "O 2p": 34, "the rest": 1}, "shares_within_0.3_eV_of_the_conduction_band_bottom_percent": {"C 2p": 77, "O 2p": 19, "the rest": 4}, "shares_of_the_highest_filled_state_percent": {"C 2p": 64, "O 2p": 35, "the rest": 1}, "shares_of_the_lowest_empty_state_percent": {"C 2p": 79, "O 2p": 15, "the rest": 5}}, "structure": {"cell": {"a": 6.738, "b": 6.713, "c": 14.341, "alpha": 78.35, "beta": 77.04, "gamma": 70.46}, "sites": [["Mg", "1a", 0, 0, 0], ["H", "2i", 0.0101, 0.0145, 0.8083], ["H", "2i", 0.0547, 0.5937, 0.0971], ["H", "2i", 0.0762, 0.1747, 0.1366], ["H", "2i", 0.1362, 0.628, 0.7261], ["H", "2i", 0.1907, 0.2977, 0.9085], ["H", "2i", 0.2438, 0.7387, 0.3476], ["H", "2i", 0.3679, 0.1769, 0.442], ["H", "2i", 0.4014, 0.613, 0.5767], ["H", "2i", 0.378, 0.0659, 0.6748], ["H", "2i", 0.418, 0.8065, 0.9289], ["H", "2i", 0.4097, 0.8117, 0.0387], ["H", "2i", 0.493, 0.3946, 0.8248], ["H", "2i", 0.4985, 0.8433, 0.1709], ["C", "2i", 0.0512, 0.2277, 0.5224], ["C", "2i", 0.0835, 0.6683, 0.6567], ["C", "2i", 0.1212, 0.1694, 0.6164], ["C", "2i", 0.1338, 0.2742, 0.3485], ["C", "2i", 0.1684, 0.7125, 0.4827], ["C", "2i", 0.2002, 0.2226, 0.4373], ["C", "2i", 0.233, 0.6617, 0.573], ["O", "2i", -0.0063, 0.1768, 0.6939], ["O", "2i", -0.0038, 0.082, 0.1311], ["O", "2i", 0.0467, 0.2845, 0.9332], ["O", "2i", 0.2237, 0.3422, 0.1599], ["O", "2i", 0.3177, 0.7021, 0.4038], ["O", "2i", 0.3265, 0.8641, 0.9852], ["O", "2i", 0.329, 0.1087, 0.611], ["O", "2i", 0.4594, 0.3943, 0.2547], ["O", "2i", 0.4628, 0.0392, 0.243], ["O", "2i", 0.4585, 0.2729, 0.868], ["S", "2i", 0.3316, 0.2653, 0.2443]], "relaxed_in": "r²SCAN+rVV10", "starting_structure": "a measured one from the Crystallography Open Database"}, "ground_state": {"method": "r²SCAN+rVV10", "program": "our DFT code", "energy_above_hull_meV_per_atom": 102, "magnetic_order": "none"}, "notes_on_the_results": {"notes": ["What a shell has below the lowest energy that is counted, as in the 2s bands of N, O and F, is left out, so its count can be short. That limit may run through a band here, so the marks and centres of C 2p and S 3p may depend on it."]}, "run_times": {"this_property": ["Our DFT code, r²SCAN+rVV10 single point with density of states (63 atoms, 48 k-points, 324-point k-mesh for the density of states): 2.1 min on 16 vCPUs (AMD EPYC)."]}}